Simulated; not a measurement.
{"formula": "CsGa2H3P2O10", "space_group": "P2_1/c", "property": "Bader charges", "method": {"name": "r²SCAN, with Bader's analysis of the density", "program": "our DFT code", "known_error": "In our tests on over 100 crystals, our DFT code's and VASP's mean charges of an element differed by 0.01 e in the median, and by about 0.3 e at most, in perchlorates, where our DFT code's match a calculation with all the electrons."}, "notes": ["Sites are numbered by element in the order of the structure's list, and are given only where an element's atoms differ by 0.05 e or more.", "A Bader charge is not an oxidation state: in a salt it's usually smaller, and in an alloy it also counts how the atoms share the space.", "Our own script averages the atoms' charges, and gives any maximum of the density on a bond between two like atoms of a non-metal or metalloid to those atoms.", "The remaining notes are on the crystal's structure and ground state.", "The gap in r²SCAN is typically 20 to 30% too narrow, by our tests."], "values": {"mean_charges_e": {"Cs": 0.92, "Ga": 2.08, "H": 0.64, "P": 3.88, "O": -1.48}, "charges_of_unlike_sites_e": {"H1": 0.68, "H2": 0.62, "O1": -1.27, "O2": -1.51, "O3": -1.53, "O4": -1.53, "O5": -1.53}, "mean_basin_volumes_Å3": {"Cs": 36.9, "Ga": 6.9, "H": 1.7, "P": 2.8, "O": 15.2}}, "structure": {"cell": {"a": 4.519, "b": 5.994, "c": 16.068, "beta": 93.23}, "sites": [["Cs", "2a", 0, 0, 0], ["Ga", "4e", 0.0025, 0.1382, 0.747], ["H", "2d", 0.5, 0, 0.5], ["H", "4e", 0.3857, 0.6116, 0.3184], ["P", "4e", 0.4558, 0.6173, 0.1437], ["O", "4e", 0.1709, 0.6086, 0.3139], ["O", "4e", 0.246, 0.1135, 0.3009], ["O", "4e", 0.2877, 0.6726, 0.6675], ["O", "4e", 0.288, 0.0991, 0.66], ["O", "4e", 0.4698, 0.1403, 0.4477]], "relaxed_in": "r²SCAN", "starting_structure": "a calculated one from the Open Quantum Materials Database"}, "ground_state": {"method": "r²SCAN", "program": "our DFT code", "energy_above_hull_meV_per_atom": 0, "magnetic_order": "none"}, "run_times": {"this_property": ["Our DFT code, r²SCAN single point with Bader charges (36 atoms, 100 k-points): 48 s on 16 vCPUs (Intel Xeon)."]}}